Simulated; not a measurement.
{"formula": "MgHfRhIn", "space_group": "P4mm", "property": "magnetic ground state among collinear orders", "method": {"name": "r²SCAN", "program": "dft", "known_error": "On metals with no moment on V to Ni or in an f shell in our tests, it told rightly whether a magnet has a net moment or is an antiferromagnet in 4 of 7, gave moments to 7 of 18 that have no magnetic order, and made weak magnets' moments several times too large. Its competing phases and elements may have used any of our builds. Put on one zero, their energies agreed within 0.13 meV per atom in nine of ten, but about one magnetic run in fifty ended in another state."}, "notes": ["The moments are spins alone, and a site's is that within a sphere whose radius is about 0.4 of its atom's shortest bond.", "The values with spin–orbit coupling rest on a further run, with no atom moved and the spins started along c. All the others leave it out."], "caution": "Some of these results are doubtful; see the notes after them.", "structure": {"cell": {"a": 3.168, "c": 7.517}, "sites": [["Mg", "1a", 0, 0, 0], ["Hf", "1a", 0, 0, 0.4238], ["Rh", "1b", 0.5, 0.5, 0.2152], ["In", "1b", 0.5, 0.5, 0.7149]], "relaxed_in": "r²SCAN", "starting_structure": "a calculated one from the Alexandria database"}, "values": {"magnetic_order": "ferromagnetic", "kind_of_order_is_decided_in_this_method": false, "net_moment_μB_per_formula_unit": 0.18, "magnetisation_T": 0.028, "site_moments_μB": {"Hf": 0.09}, "spin_polarisation_at_fermi_level_percent": -14, "with_spin_orbit": {"net_spin_moment_μB_per_formula_unit": 0.16}, "without_it_on_the_same_k_points": {"net_spin_moment_μB_per_formula_unit": 0.17}, "list_of_orders": [{"order": "parallel spins", "energy_meV_per_magnetic_atom": 0}, {"order": "no moments", "energy_meV_per_magnetic_atom": 5.2}]}, "ground_state": {"method": "r²SCAN", "program": "dft", "energy_above_hull_meV_per_atom": 45}, "notes_on_the_results": {"notes": ["By their coarse meshes of k-points, the list's energies can be several meV off.", "The polarisation is averaged over about 0.1 eV, and is negative since it favours the minority spin.", "The magnetic order is undecided, since the lowest states are too close to rank with confidence. The values are for one of them. DFT often gives a metal weak moments that the real one lacks, so this one's may not be real.", "No state is clearly lower than this one, of those found from six collinear starts. The list's distances and energies, per Hf, are from rougher runs with fewer k-points, on the structure relaxed from parallel spins. With the two compared states relaxed and with the full k-points, the best other state lies 3.7 meV per Hf higher. One rougher run, whose opposed spins are slight within the atomic spheres, ended level with parallel spins, and isn't counted among the other states."]}}